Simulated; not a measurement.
{"material": "I4₁md NbP(001) on I4/m Hf₅Te₄(110)", "family": "joints between two conductors", "design": {"substrate": "Hf5Te4", "film": "NbP", "fit": 1}, "method": "One abrupt interface between two stoichiometric slabs in vacuum, at 0 K, with the film strained to the substrate. Indices are on the axes of each space group's standard setting. Each crystal was relaxed beforehand in r²SCAN+rVV10 in VASP. The learned potential PET-MAD ranked its faces and endings, and with D3 chose the arrangement, and but for magnetic metals and some other magnets set the film's thinning and inner displacements and each slab's far face, which DFT holds as they are. On earlier builds of our DFT code (PAW, 480 eV, dipole correction), r²SCAN+rVV10 first relaxed up to 6 Å on each side of the interface, and the same atoms of each slab alone, for up to three pairs of endings. The reported pair is the one that then had the highest work of separation less the cost of its two cuts, which is the potential's less what the bare slabs gain in DFT. The (001) of NbP is cut with its metal outermost. Wherever its bare slab's outer plane isn't yet wholly of P, the method starts that slab again with its outer bilayer slid and turned over, so that each Nb lies over an atom of P in the next bilayer, and each P over one of Nb. The film is then joined to the substrate again. PET-MAD, with D3, tries 48 placings of the two relaxed slabs as rigid bodies, and r²SCAN+rVV10 relaxes the best. That cell ends 0.24 J/m² below the first, so it's reported, and its positions from the learned potential are that placing's. In the reported joined cell, NbP's outer plane is wholly of P. The other bare slab is the search's own, and may not be its lowest.", "check_against_measurements": {"summary": "The works were compared with published values for 30 pairs. The 6 pairs of solid elements, whose values rest on estimated surface energies, were 0.27 J/m² off (root mean square), but the 24 of a metal on a carbide, nitride or boride, mostly measured as liquid drops and then raised by 28% (the median by which the solid metals' calculated surface energies exceed their liquids' measured surface tensions), were 1.3 J/m² too high on average, and their differences hardly beat predicting none (1.15 against 1.26 J/m²). The work functions of 41 faces, nearly all of elements, were 0.31 eV off, and 0.11 eV too low on average. Works between other compounds, and the distance, are unchecked. About a fifth of the library was added after this comparison: most of its magnets, ordered alloys and semimetals, every crystal of over 24 atoms, and those with Pr, Nd or a noble gas.", "properties": {"work of separation": {"bar": "missed, with an error in a change of 1.18 J/m², against a bar of 0.45 and 1.44 for predicting no change", "least_change_taken_as_resolved": "1.45 J/m²"}, "contact potential": {"bar": "missed, with an error in a change of 0.41 eV, against a bar of 0.30 and 0.82 for predicting no change", "least_change_taken_as_resolved": "0.45 eV"}}}, "warnings": ["Nothing tests how far the two crystals would react in time, or whether this interface could be grown. Other faces, endings or oxygen contents can give very different values."], "caution": "Some of these results are doubtful; see the notes after them.", "substrate": {"formula": "Hf5Te4", "space_group": "I4/m", "lattice_lengths_A": [10.664, 10.664, 3.773], "face": "(110)", "cells_in_the_ending": 1, "outer_planes_before_relaxing": "HfTe, Te at 0.8 Å, Hf at 2.1 Å, Hf at 2.5 Å", "on_the_relaxed_bare_face": "each element's outermost atom lies at a depth of 0.0 Å for Te and 0.4 Å for Hf", "bare_work_function_eV": 3.5}, "film": {"formula": "NbP", "space_group": "I4_1md", "lattice_lengths_A": [3.334, 3.334, 11.399], "face": "(001)", "cells_in_the_ending": 1, "outer_planes_before_relaxing": "Nb, P at 0.9 Å, Nb at 2.8 Å", "on_the_relaxed_bare_face": "each element's outermost atom lies at a depth of 0.0 Å for P and 0.8 Å for Nb", "note": "The lattice lengths are the unstrained crystal's, and the bare levels the strained film's.", "bare_work_function_eV": 4.6}, "fit": "10 cells of NbP(001) on 4 of Hf₅Te₄(110), with [2-10] along [001], in 113.8 Å² and 172 atoms; the film is strained by +1.2% and +1.1% in the plane and −1.0% along its normal", "values": {"work_of_separation_J_per_m2": 1.14, "shortest_distance_across_A": 2.53, "contact_potential_eV": 1.1}, "standard_errors": {}, "definitions": {"work_of_separation_J_per_m2": "The energy to part the interface into two relaxed slabs, with the film still strained.", "shortest_distance_across_A": "The shortest distance between an atom of the substrate and one of the film.", "contact_potential_eV": "The film's work function less the substrate's, on the bare faces that join."}, "search": ["the learned potential PET-MAD, with D3's dispersion, relaxed 32 placings, and has a work of separation of 2.46 J/m² for the first joined cell, against its own bare slabs", "Hf₅Te₄ ends, before relaxing and in one cell of its face, in HfTe, Te at 0.8 Å, Hf at 2.1 Å, Hf at 2.5 Å", "NbP ends, before relaxing and in one cell of its face, in Nb, P at 0.9 Å, Nb at 2.8 Å"], "other_endings": [], "bonding": "shortest distance across 2.53 Å (P–Hf, the film's atom first); contacts within 1.17 times their covalent radii and 0.7 Å of both atoms' shortest: P–Hf 6.2 per nm² at 2.53–3.10 Å, Nb–Hf 0.9 per nm² at 2.98 Å, Nb–Te 1.8 per nm² at 3.45–3.51 Å", "structure": {"cell_A": [[-7.547, 0.0, 0.0], [0.0, -15.081, 0.0], [0.0, 0.0, 40.32]], "symbols": "Te Hf Te Hf Hf Hf Te Hf Te Te Hf Te Hf Hf Hf Te Hf Te Te Hf Te Hf Hf Hf Te Hf Te Te Hf Te Hf Hf Hf Te Hf Te Te Hf Te Hf Hf Hf Te Hf Te Te Hf Te Hf Hf Hf Te Hf Te Te Hf Te Hf Hf Hf Te Hf Te Te Hf Te Hf Hf Hf Te Hf Te P Nb P Nb P Nb P Nb P Nb P Nb P Nb P Nb P Nb P Nb P Nb P Nb P Nb P Nb P Nb P Nb P Nb P Nb P Nb P Nb P Nb P Nb P Nb P Nb P Nb P Nb P Nb P Nb P Nb P Nb P Nb P Nb P Nb P Nb P Nb P Nb P Nb P Nb P Nb P Nb P Nb P Nb P Nb P Nb P Nb P Nb P Nb P Nb P Nb P Nb", "substrate_atoms": 72, "positions_from_the_learned_potential_A": [[-3.77, -1.7, 6.57], [-3.78, -7.11, 6.99], [-1.89, -4.98, 7.29], [-1.89, -2.45, 8.67], [-5.66, -7.55, 9.18], [-3.77, -5.11, 9.54], [-3.77, -2.54, 10.89], [-1.89, -0.44, 11.56], [-1.89, -5.78, 11.67], [-1.89, -1.76, 14.14], [-1.89, -7.1, 14.25], [-3.77, -5.0, 14.93], [-3.77, -2.45, 16.27], [-3.77, -7.54, 16.63], [-1.89, -5.05, 17.11], [-1.89, -2.55, 18.5], [-3.77, -0.44, 18.81], [-3.77, -5.83, 19.22], [-1.89, -9.24, 6.57], [-1.89, -14.65, 6.99], [-0.0, -12.52, 7.29], [0.0, -9.99, 8.67], [-3.78, -0.01, 9.18], [-1.89, -12.66, 9.54], [-1.89, -10.08, 10.89], [0.0, -7.98, 11.56], [0.0, -13.32, 11.67], [0.0, -9.3, 14.14], [0.0, -14.64, 14.25], [-1.89, -12.54, 14.93], [-1.89, -9.99, 16.27], [-1.89, -0.0, 16.63], [-0.0, -12.59, 17.11], [-7.55, -10.09, 18.5], [-1.89, -7.98, 18.81], [-1.89, -13.37, 19.22], [-0.0, -1.7, 6.57], [-0.0, -7.11, 6.99], [-5.66, -4.98, 7.29], [-5.66, -2.45, 8.67], [-1.89, -7.55, 9.18], [-7.55, -5.11, 9.54], [0.0, -2.54, 10.89], [-5.66, -0.44, 11.56], [-5.66, -5.78, 11.67], [-5.66, -1.76, 14.14], [-5.66, -7.1, 14.25], [-0.0, -5.0, 14.93], [-0.0, -2.45, 16.27], [-0.0, -7.54, 16.63], [-5.66, -5.05, 17.11], [-5.66, -2.55, 18.5], [-7.55, -0.44, 18.81], [0.0, -5.83, 19.22], [-5.66, -9.24, 6.57], [-5.66, -14.65, 6.99], [-3.77, -12.52, 7.29], [-3.77, -9.99, 8.67], [-0.0, -0.01, 9.18], [-5.66, -12.66, 9.54], [-5.66, -10.08, 10.89], [-3.77, -7.98, 11.56], [-3.77, -13.32, 11.67], [-3.77, -9.3, 14.14], [-3.77, -14.64, 14.25], [-5.66, -12.54, 14.93], [-5.66, -9.99, 16.27], [-5.66, -0.0, 16.63], [-3.77, -12.59, 17.11], [-3.77, -10.09, 18.5], [-5.66, -7.98, 18.81], [-5.66, -13.37, 19.22], [-4.22, -8.8, 33.75], [-6.48, -9.55, 32.89], [-3.46, -7.29, 30.96], [-5.72, -8.04, 30.01], [-1.95, -8.04, 28.13], [-4.22, -8.79, 27.21], [-2.71, -9.55, 25.32], [-4.97, -10.3, 24.46], [-3.47, -14.83, 21.76], [-4.22, -5.02, 22.6], [-5.73, -11.82, 33.75], [-0.44, -12.57, 32.89], [-4.97, -10.3, 30.96], [-7.23, -11.06, 30.01], [-3.46, -11.06, 28.13], [-5.73, -11.81, 27.21], [-4.22, -12.56, 25.32], [-6.48, -13.32, 24.46], [-3.47, -7.29, 21.76], [-5.73, -8.04, 22.6], [-1.2, -10.31, 33.75], [-3.46, -11.06, 32.89], [-0.44, -8.8, 30.96], [-2.71, -9.55, 30.01], [-6.48, -9.55, 28.13], [-1.2, -10.3, 27.21], [-7.24, -11.06, 25.32], [-1.96, -11.81, 24.46], [-6.48, -13.32, 21.76], [-4.22, -12.56, 22.6], [-4.22, -1.26, 33.75], [-6.48, -2.01, 32.89], [-3.46, -14.83, 30.96], [-5.72, -0.5, 30.01], [-1.95, -0.5, 28.13], [-4.22, -1.25, 27.21], [-2.71, -2.01, 25.32], [-4.97, -2.76, 24.46], [-1.96, -4.27, 21.76], [-7.24, -3.52, 22.6], [-7.23, -14.83, 33.75], [-1.95, -0.5, 32.89], [-6.48, -13.32, 30.96], [-1.2, -14.07, 30.01], [-4.97, -14.07, 28.13], [-7.24, -14.83, 27.21], [-5.73, -0.5, 25.32], [-0.45, -1.25, 24.46], [-4.97, -2.76, 21.76], [-1.2, -14.07, 22.6], [-2.71, -13.32, 33.75], [-4.97, -14.08, 32.89], [-1.95, -11.81, 30.96], [-4.22, -12.57, 30.01], [-0.45, -12.57, 28.13], [-2.71, -13.32, 27.21], [-1.2, -14.07, 25.32], [-3.47, -14.83, 24.46], [-1.96, -11.81, 21.76], [-5.73, -0.5, 22.6], [-5.73, -4.27, 33.75], [-0.44, -5.03, 32.89], [-4.97, -2.76, 30.96], [-7.23, -3.52, 30.01], [-3.46, -3.52, 28.13], [-5.73, -4.27, 27.21], [-4.22, -5.02, 25.32], [-6.48, -5.78, 24.46], [-0.45, -8.79, 21.76], [-2.71, -9.55, 22.6], [-1.2, -2.77, 33.75], [-3.46, -3.52, 32.89], [-0.44, -1.25, 30.96], [-2.71, -2.01, 30.01], [-6.48, -2.01, 28.13], [-1.2, -2.76, 27.21], [-7.24, -3.52, 25.32], [-1.96, -4.27, 24.46], [-6.48, -5.78, 21.76], [-2.71, -2.01, 22.6], [-7.23, -7.29, 33.75], [-1.95, -8.04, 32.89], [-6.48, -5.78, 30.96], [-1.2, -6.53, 30.01], [-4.97, -6.53, 28.13], [-7.24, -7.29, 27.21], [-5.73, -8.04, 25.32], [-0.45, -8.79, 24.46], [-0.45, -1.25, 21.76], [-7.24, -11.06, 22.6], [-2.71, -5.78, 33.75], [-4.97, -6.54, 32.89], [-1.95, -4.27, 30.96], [-4.22, -5.03, 30.01], [-0.45, -5.02, 28.13], [-2.71, -5.78, 27.21], [-1.2, -6.53, 25.32], [-3.47, -7.29, 24.46], [-4.97, -10.3, 21.76], [-1.2, -6.53, 22.6]], "relaxed_positions_A": [[-3.77, -1.7, 6.57], [-3.78, -7.11, 6.99], [-1.89, -4.98, 7.29], [-1.89, -2.45, 8.67], [-5.66, -7.55, 9.18], [-3.77, -5.11, 9.54], [-3.77, -2.54, 10.89], [-1.89, -0.44, 11.56], [-1.89, -5.78, 11.67], [-1.89, -1.76, 14.14], [-1.89, -7.1, 14.25], [-3.77, -5.0, 14.91], [-3.74, -2.41, 16.27], [-3.78, -7.55, 16.72], [-1.86, -5.05, 17.08], [-1.89, -2.44, 18.53], [-4.02, -0.64, 19.45], [-3.8, -5.61, 19.07], [-1.89, -9.24, 6.57], [-1.89, -14.65, 6.99], [-0.0, -12.52, 7.29], [0.0, -9.99, 8.67], [-3.78, -0.01, 9.18], [-1.89, -12.66, 9.54], [-1.89, -10.08, 10.89], [0.0, -7.98, 11.56], [0.0, -13.32, 11.67], [0.0, -9.3, 14.14], [0.0, -14.64, 14.25], [-1.86, -12.53, 14.84], [-1.83, -9.96, 16.27], [-1.87, -0.01, 16.66], [-0.03, -12.6, 17.08], [-7.5, -9.98, 18.52], [-2.0, -8.01, 19.56], [-1.87, -13.52, 19.15], [-0.0, -1.7, 6.57], [-0.0, -7.11, 6.99], [-5.66, -4.98, 7.29], [-5.66, -2.45, 8.67], [-1.89, -7.55, 9.18], [-7.55, -5.11, 9.54], [0.0, -2.54, 10.89], [-5.66, -0.44, 11.56], [-5.66, -5.78, 11.67], [-5.66, -1.76, 14.14], [-5.66, -7.1, 14.25], [-0.02, -5.0, 14.83], [-0.07, -2.44, 16.24], [0.01, -7.57, 16.65], [-5.73, -5.11, 17.03], [-5.74, -2.57, 18.36], [-7.35, -0.41, 19.35], [-0.01, -5.97, 19.1], [-5.66, -9.24, 6.57], [-5.66, -14.65, 6.99], [-3.77, -12.52, 7.29], [-3.77, -9.99, 8.67], [-0.0, -0.01, 9.18], [-5.66, -12.66, 9.54], [-5.66, -10.08, 10.89], [-3.77, -7.98, 11.56], [-3.77, -13.32, 11.67], [-3.77, -9.3, 14.14], [-3.77, -14.64, 14.25], [-5.65, -12.54, 14.91], [-5.64, -9.97, 16.28], [-5.65, -0.02, 16.68], [-3.66, -12.62, 17.03], [-3.68, -10.07, 18.44], [-5.35, -8.06, 19.6], [-5.56, -13.26, 19.03], [-4.3, -8.77, 33.69], [-6.56, -9.52, 32.83], [-3.54, -7.25, 30.9], [-5.81, -8.01, 29.95], [-2.04, -8.01, 28.07], [-4.3, -8.76, 27.15], [-2.8, -9.51, 25.26], [-5.07, -10.27, 24.38], [-3.58, -14.76, 21.75], [-4.27, -4.97, 22.49], [-5.81, -11.78, 33.69], [-0.52, -12.54, 32.83], [-5.05, -10.27, 30.9], [-7.32, -11.02, 29.95], [-3.55, -11.02, 28.07], [-5.81, -11.78, 27.15], [-4.31, -12.54, 25.26], [-6.58, -13.29, 24.43], [-3.55, -7.36, 21.61], [-5.83, -8.03, 22.54], [-1.28, -10.27, 33.69], [-3.54, -11.03, 32.83], [-0.52, -8.76, 30.9], [-2.79, -9.52, 29.95], [-6.57, -9.52, 28.07], [-1.28, -10.27, 27.15], [-7.32, -11.02, 25.26], [-2.04, -11.79, 24.43], [-6.59, -13.29, 21.81], [-4.34, -12.48, 22.56], [-4.3, -1.23, 33.69], [-6.56, -1.98, 32.83], [-3.54, -14.79, 30.9], [-5.81, -0.47, 29.95], [-2.04, -0.47, 28.07], [-4.3, -1.22, 27.15], [-2.79, -1.98, 25.25], [-5.05, -2.73, 24.37], [-2.0, -4.22, 21.76], [-7.26, -3.49, 22.53], [-7.32, -14.8, 33.69], [-2.03, -0.47, 32.83], [-6.56, -13.29, 30.9], [-1.28, -14.04, 29.95], [-5.06, -14.04, 28.07], [-7.32, -14.79, 27.15], [-5.81, -0.48, 25.25], [-0.52, -1.21, 24.38], [-4.99, -2.67, 21.59], [-1.29, -14.03, 22.51], [-2.79, -13.29, 33.69], [-5.05, -14.04, 32.83], [-2.03, -11.78, 30.9], [-4.3, -12.53, 29.95], [-0.53, -12.53, 28.07], [-2.79, -13.29, 27.15], [-1.29, -14.06, 25.25], [-3.55, -14.8, 24.41], [-2.06, -11.75, 21.79], [-5.83, -0.47, 22.5], [-5.81, -4.24, 33.69], [-0.52, -4.99, 32.83], [-5.05, -2.73, 30.9], [-7.32, -3.48, 29.95], [-3.55, -3.48, 28.07], [-5.81, -4.24, 27.15], [-4.29, -4.98, 25.25], [-6.56, -5.73, 24.43], [-0.54, -8.73, 21.61], [-2.8, -9.54, 22.57], [-1.28, -2.73, 33.69], [-3.54, -3.49, 32.83], [-0.52, -1.22, 30.9], [-2.79, -1.98, 29.95], [-6.57, -1.97, 28.07], [-1.28, -2.73, 27.15], [-7.31, -3.47, 25.25], [-2.03, -4.23, 24.41], [-6.53, -5.77, 21.82], [-2.78, -1.97, 22.54], [-7.32, -7.26, 33.69], [-2.03, -8.01, 32.83], [-6.56, -5.75, 30.9], [-1.28, -6.5, 29.95], [-5.06, -6.5, 28.07], [-7.32, -7.25, 27.15], [-5.82, -8.01, 25.25], [-0.55, -8.76, 24.4], [-0.53, -1.26, 21.63], [-7.33, -11.02, 22.56], [-2.79, -5.75, 33.69], [-5.05, -6.5, 32.83], [-2.03, -4.24, 30.9], [-4.3, -4.99, 29.95], [-0.53, -4.99, 28.07], [-2.79, -5.74, 27.15], [-1.28, -6.49, 25.26], [-3.54, -7.25, 24.39], [-5.11, -10.22, 21.57], [-1.32, -6.49, 22.54]], "largest_force_eV_per_A": 0.048}, "notes_on_the_results": {"warnings": ["The joined cell has rearranged, moving an atom of Nb in NbP by 2.0 Å, and another search could end elsewhere.", "Alone, the slab of NbP has rearranged, moving an atom of Nb by 2.0 Å, much as in the joined cell. Its bare levels are that slab's, and the work is measured against it.", "The new slab is one more start, and not a search of the face's reconstructions, and the second joined cell is one more placing. A lower joined cell would have a higher work, and could have another line-up and dipole. The comparison with measurements had each search's own bare slabs and joined cell, so it doesn't test a work that is found this way."]}, "run_times": ["structure search with the learned potential PET-MAD and D3 (172 atoms): 260 s on 16 vCPUs (AMD EPYC).", "r²SCAN+rVV10 relaxation of a slab in our DFT code, 3 runs (72 to 172 atoms): 115 to 675 s each on 16 vCPUs (AMD EPYC).", "r²SCAN+rVV10 single point of a slab in our DFT code, 3 runs (72 to 172 atoms): 67 to 403 s each on 16 vCPUs (AMD EPYC).", "r²SCAN+rVV10 single point of a slab in our DFT code, 2 runs (172 atoms): 176 to 201 s each on 16 vCPUs (AMD EPYC, Intel Xeon).", "r²SCAN+rVV10 single point of a slab in our DFT code, 3 runs (72 to 100 atoms): 53 to 92 s each on 8 vCPUs (AMD EPYC).", "r²SCAN+rVV10 relaxation of a slab in our DFT code (100 atoms): 150 s on 8 vCPUs (AMD EPYC).", "search of a film's placings with the learned potential PET-MAD and D3 (172 atoms): 103 s on 16 vCPUs (AMD EPYC).", "r²SCAN+rVV10 relaxation of a slab in our DFT code (172 atoms): 808 s on 16 vCPUs (Intel Xeon)."]}